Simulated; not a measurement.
{"formula": "Zr2Ti4N3S3", "space_group": "C2/c", "property": "relaxed structure and formation energy", "method": {"name": "r²SCAN", "program": "dft", "known_error": "On compounds other than oxides and halides in our tests, it missed measured formation enthalpies by 0.06 eV per atom and volumes by 1.6% on average. Its competing phases and elements may have used any of our builds. Put on one zero, their energies agreed within 0.13 meV per atom in nine of ten, but about one magnetic run in fifty ended in another state."}, "notes": ["A learned potential took the relaxation's first steps, and DFT finished it. No distortion of lower symmetry was looked for, except any that an order of spins or orbitals brings, so the crystal may be unstable against one.", "The hull is built from a list of measured and predicted phases of these elements, in the same method. Most of those were relaxed by a learned potential and then loosely by DFT, which in a few left the potential's cell as it was.", "In our tests the cohesive energies of 22 transition metals missed by 0.4 eV per atom on average, and a compound carries its elements' errors in proportion.", "The states at the Fermi level are averaged over about 0.1 eV.", "A label such as Ti1 counts that element's sites, in the structure's order.", "Our list of phases has no other structure of this formula, so none was compared."], "values": {"formation_energy_eV_per_atom": -1.753, "energy_above_hull_meV_per_atom": 113, "cohesive_energy_eV_per_atom": 6.2, "band_gap_eV": 0.0, "states_at_fermi_level_per_eV_per_atom": 0.44, "unenhanced_sommerfeld_coefficient_mJ_per_K2_per_mol_of_atoms": 1.03, "density_g_per_cm3": 5.38, "volume_Å3_per_atom": 13.17, "magnetic_order": "none", "dimensions_of_bonding": 3, "is_polar": false, "nearest_neighbours_Å": {"Ti–N": 2.11, "Zr–N": 2.21, "Ti–S": 2.56}, "neighbours": {"Zr": "3 N (1 at 2.21 and 2 at 2.25 Å), 3 S (2 at 2.61 and 1 at 2.62 Å), 8 Ti (2 at 2.90 and 6 at 3.26 to 3.29 Å) and 2 Zr at 2.97 and 3.38 Å [ZrN₃S₃ octahedron, angles 83 to 97°]", "Ti1 and Ti2": "3 N at 2.11 to 2.17 Å, 3 S at 2.56 to 2.58 Å, 5 Ti (2 at 2.81 and 3 at 3.26 to 3.30 Å) and 4 Zr (1 at 2.90 and 3 at 3.26 to 3.29 Å) [TiN₃S₃ octahedron, angles 77 to 99°]", "N1": "4 Ti (2 at 2.16 and 2 at 2.17 Å) and 2 Zr at 2.21 Å", "N2": "4 Ti (2 at 2.11 and 2 at 2.17 Å) and 2 Zr at 2.25 Å", "S1 and S2": "4 Ti at 2.56 to 2.58 Å and 2 Zr at 2.61 to 2.62 Å"}, "lowest_mixture_of_other_formulas": [{"formula": "TiN", "space_group": "Fm-3m", "share_of_atoms": 0.5, "formation_energy_eV_per_atom": -1.943, "structure_is_from": "the Materials Project"}, {"formula": "ZrS", "space_group": "P-6m2", "share_of_atoms": 0.333, "formation_energy_eV_per_atom": -1.859, "structure_is_by_analogy": true}, {"formula": "TiS", "space_group": "P-6m2", "share_of_atoms": 0.167, "formation_energy_eV_per_atom": -1.651, "structure_is_from": "the Materials Project"}], "energy_above_that_mixture_meV_per_atom": 113}, "structure": {"cell": {"a": 9.83, "b": 5.674, "c": 11.795, "beta": 106.07}, "sites": [["Zr", "8f", 0.0503, 0.0835, 0.8991], ["Ti", "8f", 0.1142, 0.419, 0.0921], ["Ti", "8f", 0.2183, 0.4154, 0.4079], ["N", "4c", 0.25, 0.25, 0], ["N", "8f", 0.0859, 0.2582, 0.5], ["S", "4e", 0, 0.5653, 0.25], ["S", "8f", 0.1759, 0.0929, 0.2501]], "relaxed_in": "r²SCAN", "before_relaxation": {"source": "a calculated one from the Open Quantum Materials Database", "space_group": "C2/c", "cell": {"a": 9.815, "b": 5.663, "c": 11.852, "beta": 105.99}, "sites": [["Zr", "8f", 0.0497, 0.0836, 0.8977], ["Ti", "8f", 0.1145, 0.4183, 0.0929], ["Ti", "8f", 0.2182, 0.4155, 0.4071], ["N", "4c", 0.25, 0.25, 0], ["N", "8f", 0.0857, 0.2578, 0.5], ["S", "4e", 0, 0.5626, 0.25], ["S", "8f", 0.1771, 0.0935, 0.2502]]}}, "notes_on_the_results": {"notes": ["Through its 3 N and 3 S, Zr shares a face with 1 Zr, edges with 1 Zr and 8 Ti, and corners with 1 Zr (Zr–N–Zr 180°) and 8 Ti. Through its 3 N and 3 S, each Ti shares a face with 1 Ti, edges with 4 Zr and 5 Ti, and corners with 4 Zr and 5 Ti (Ti–N/S–Ti 141 to 180°).", "The formation energy is relative to ω-Zr (lower in r²SCAN than its usual form), ω-Ti (lower in r²SCAN than its usual form), N₂ molecules and orthorhombic S₈.", "No lower state came from starting with parallel or opposed spins."]}, "run_times": {"relaxation_and_ground_state": ["The learned potential PET-MAD, first guess at the structure, which DFT may not use (24 atoms): 21 s on 4 vCPUs (AMD EPYC).", "r²SCAN single point (24 atoms, 32 k-points, spin-polarised): 21 s on 4 vCPUs (AMD EPYC).", "r²SCAN single point, 12 runs: from 12 s (24 atoms, 108 k-points, light settings) to 53 s (48 atoms, 54 k-points, spin-polarised, light settings) on 16 vCPUs, summing to 5.3 min.", "r²SCAN relaxation, 2 runs (24 atoms): 38 s (144 k-points, 6 steps) and 39 s (288 k-points, 4 steps) on 16 vCPUs (Intel Xeon).", "r²SCAN single point with band energies (24 atoms, 144 k-points, bands at 219 k-points): 53 s on 16 vCPUs (Intel Xeon).", "Together these used 2.1 vCPU-hours."]}}